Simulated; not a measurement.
{"formula": "Sc2RhGa2", "space_group": "C2/m", "property": "optical response and colour of a metal", "method": {"name": "r²SCAN", "program": "dft", "known_error": "In our tests on 21 metals, its reflectance near 633 nm missed the measured one by 4 percentage points in the median, but by 19 to 28 in copper, TiN and AuAl₂, and in an earlier test by 38 in VN."}, "notes": ["The spectrum is that of independent particles, without local fields or spin–orbit coupling. The free electrons' damping isn't calculated, but taken as 0.1 eV. The transitions between bands are smeared by 0.1 eV, and their lifetimes, which would smooth peaks and dips, are left out.", "A reflectance is a flat surface's at normal incidence, and the colour is that of its mirror reflection in daylight. They and ε are means over polarisations. The film is free-standing and has that mean ε, and the sunlight is AM1.5G. The sphere is far smaller than the wavelength, and a value for a range is a mean over photon energy.", "The lowest plasmon is taken as the first energy at which ε₁ rises through zero with an ε₂ under 2, or under 5 if that zero is sharp. The strongest peak of energy loss can lie far higher. Over 8 eV ε₁ often grazes zero, so the plasmon can be many eV wide, and another zero could have counted. Its energy hasn't been tested against measurement."], "caution": "The crystal's structure or ground state is in some doubt; see the notes after the results.", "structure": {"cell": {"a": 10.345, "b": 3.837, "c": 10.185, "beta": 115.12}, "sites": [["Sc", "4i", 0.003, 0, 0.3251], ["Sc", "4i", 0.189, 0, 0.1225], ["Rh", "4i", 0.2896, 0, 0.668], ["Ga", "4i", 0.3603, 0, 0.449], ["Ga", "4i", 0.467, 0, 0.1074]], "relaxed_in": "r²SCAN", "starting_structure": "a calculated one from the Alexandria database"}, "values": {"unscreened_plasma_energy_of_free_electrons_eV": 3.78, "least_unscreened_plasma_energy_over_polarisations_eV": 1.79, "polarisation_of_plasmon_and_onset": "in the direction in which the crystal conducts best", "lowest_plasmon_eV": 14.52, "interband_onset_eV": null, "reflectance_percent": {"450 nm": 45, "550 nm": 51, "633 nm": 58, "650 nm": 58}, "permittivity_at_633_nm": {"ε1": -4.3, "ε2": 18}, "interband_ε2": {"0.5 eV": 52, "0.75 eV": 36, "1 eV": 36, "1.25 eV": 29, "1.5 eV": 23, "2 eV": 17, "3 eV": 12, "5 eV": 9.0}, "plasmonic_quality_−ε1/ε2_at_633_nm": 0.25, "colour_CIELAB": {"L*": 77, "a*": 4, "b*": 6, "C*": 7}, "sunlight_absorbed_by_an_opaque_piece_percent": 42, "daylight_through_a_10_nm_film_percent": 31, "width_of_hyperbolic_range_eV": 0.0, "absorption_of_a_small_sphere_in_water_um2_per_um3": {"400 to 700 nm": 19, "700 to 1350 nm": 5.2}, "mean_interband_ε2_from_800_to_2500_nm": 33}, "ground_state": {"method": "r²SCAN", "program": "dft", "energy_above_hull_meV_per_atom": 63, "magnetic_order": "none"}, "notes_on_the_results": {"notes": ["The free electrons' plasma energy is 3.78 eV (5.7 along b, 2.7 at 9° from a and 1.8 nearly perpendicular to the ab plane). The plasmon is given for light polarised in the direction in which the crystal conducts best. That polarisation's ε₁ first rises through zero at 3.98 eV, but with an ε₂ of 8.0 that is too damped to count as a plasmon. The lowest zero that is sharp, or has little loss, is the plasmon at 14.52 eV.", "For light polarised in the direction in which the crystal conducts best, the ε₂ of the transitions between bands is already over 1 at 0.3 eV, the lowest energy that is looked at, so no onset is given. A clear window, in which it stays under 1 just above the plasmon, is looked for only where the plasmon lies under 5 eV.", "At 633 nm, depending on the polarisation, the reflectance runs from 55 to 60%, a contrast of 6 points by the unrounded values.", "The absorption of a small sphere of it in water has no strong, clear peak between 0.5 and 5 eV, but rises to 53 μm² per μm³ by 5 eV. The sphere's plasmon needs ε₁ near −3.5 and a small ε₂.", "From 2.02 eV to 4.76 eV, ε₁ is negative for one polarisation and positive for another, and that is the widest of several such stretches. But to count as hyperbolic it has to be larger in size than ε₂ in both, and no such range is 0.05 eV wide. Within that stretch it comes nearest at 2.40 eV, where ε is −4.2 + 12i along b and 3.7 + 16i at 15° from c.", "The remaining notes are on the crystal's structure and ground state.", "Started from a learned potential's guess instead, DFT relaxes the crystal into another form, with space group C2/m and 18.33 Å³ per atom, which is 3 meV per atom lower."]}, "run_times": {"this_property": ["r²SCAN single point with independent-particle optics (10 atoms, 400 k-points, 100-point k-mesh for the optics, 151 bands, k·p interpolation between the k-points): 47 s on 16 vCPUs (AMD EPYC)."]}}